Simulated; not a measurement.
{"formula": "La2Ag2GeSi", "space_group": "P-6m2", "property": "orbital make-up of the electronic states", "method": {"name": "r²SCAN, with Löwdin's projections of the states", "program": "our DFT code", "known_error": "In our tests on 61 crystals, our DFT code and VASP agreed within 0.05 eV on a centre and 1 point on a share nine times in ten, but another choice of orbitals often changes a share by 10 to 60% of itself, and typically moves a centre by 0.1 eV, or by 0.3 for an early metal's d and 0.7 for a metal's p."}, "notes": ["Our DFT code projects the states on free atoms' orbitals, made orthogonal by Löwdin's method, and our own script averages over energy, so counts and shares are approximate.", "A shell's centre is the mean energy of the middle 80% of its filled states, over all its element's atoms, and its marks are the means around their 10% and 90% points. Its count includes its share of the bonds, so a formally empty shell has one too.", "Energies are from the Fermi level, and states are counted down to −12 eV, or −17 for La 5d, Ge 4s, Ge 4p and Si 3p. A shell may have gaps between its marks, so its centre is a mean and needn't be a level. Weight in a distant band can pull a mark far out, and the centre too.", "Densities of states are of both spins, and are converged to about 5%, except beside narrow peaks and in dips. Those at the Fermi level are averaged over about 0.1 eV, so beside a steep edge they take in its tail.", "The rest of the states lies in shells that aren't named, such as most elements' outer s, or in no orbital, as between the atoms. Most metals' empty p shells aren't projected on, so their neighbours' counts and shares take in part of that weight.", "The d shell of La is wide enough to take in part of the neighbours' states, so its weight in the filled states and at the Fermi level can be too high.", "The f shell of La is empty in the free atom, so its count is mixed in from other states, and its weight in the filled states and at the Fermi level depends much on the projection."], "values": {"filled_shells": {"La 5d": {"electrons_per_atom": 2.0, "centre_eV": -2.54, "lower_mark_eV": -7.1, "upper_mark_eV": -0.8}, "La 4f": {"electrons_per_atom": 0.2, "centre_eV": -1.76, "lower_mark_eV": -5.6, "upper_mark_eV": -0.6}, "Ag 4d": {"electrons_per_atom": 9.7, "centre_eV": -5.5, "lower_mark_eV": -6.0, "upper_mark_eV": -4.7}, "Ge 4s": {"electrons_per_atom": 1.4, "centre_eV": -8.55, "lower_mark_eV": -9.2, "upper_mark_eV": -4.3}, "Ge 4p": {"electrons_per_atom": 3.3, "centre_eV": -2.06, "lower_mark_eV": -5.2, "upper_mark_eV": -0.8}, "Si 3p": {"electrons_per_atom": 3.3, "centre_eV": -2.06, "lower_mark_eV": -5.2, "upper_mark_eV": -0.8}}, "states_at_the_fermi_level_per_eV_per_atom": 0.13, "mean_states_per_eV_per_atom_in_ranges_from_the_fermi_level": {"−1.5 to 0 eV": 0.58, "−0.3 to 0 eV": 0.081, "0 to 0.3 eV": 0.54, "0 to 1.5 eV": 0.54}, "shares_at_the_fermi_level_percent": {"La 5d": 63, "Ge 4p": 8, "Si 3p": 8, "Ag 4d": 7, "La 4f": 5, "the rest": 8}, "states_at_the_fermi_level_per_eV_per_atom_of_its_element": {"La 5d": 0.25, "La 4f": 0.019, "Ag 4d": 0.029, "Ge 4s": 0.003, "Ge 4p": 0.066, "Si 3p": 0.063}}, "structure": {"cell": {"a": 4.507, "c": 8.166}, "sites": [["La", "2g", 0, 0, 0.2493], ["Ag", "1c", "1/3", "2/3", 0], ["Ag", "1f", "2/3", "1/3", 0.5], ["Ge", "1d", "1/3", "2/3", 0.5], ["Si", "1e", "2/3", "1/3", 0]], "relaxed_in": "r²SCAN", "starting_structure": "a calculated one from the Open Quantum Materials Database"}, "ground_state": {"method": "r²SCAN", "program": "our DFT code", "energy_above_hull_meV_per_atom": 4, "magnetic_order": "none"}, "notes_on_the_results": {"notes": ["Within 1.5 eV of the Fermi level the density of states, per eV and atom and averaged over about 0.1 eV, is highest (1.54) at −0.90 eV. It stays above half of that from −1.18 to −0.73 eV. Within 1.5 eV of the Fermi level it is lowest (0.074) at −0.15 eV."]}, "run_times": {"this_property": ["Our DFT code, r²SCAN single point with density of states (6 atoms, 405 k-points, 2,312-point k-mesh for the density of states): 51 s on 4 vCPUs (AMD EPYC)."]}}